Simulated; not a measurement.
{"formula": "Rb2KCuO2", "space_group": "Pnnm", "property": "relaxed structure and formation energy", "method": {"name": "r²SCAN", "program": "dft", "known_error": "On oxides and halides in our tests, it missed measured formation enthalpies by 0.07 eV per atom and volumes by 1% on average. Its competing phases and elements may have used any of our builds. Put on one zero, their energies agreed within 0.13 meV per atom in nine of ten, but about one magnetic run in fifty ended in another state."}, "notes": ["The hull is built from a list of measured and predicted phases of these elements, in the same method. Most of those were relaxed by a learned potential and then loosely by DFT, which in a few left the potential's cell as it was.", "In our tests the cohesive energies of 22 transition metals missed by 0.4 eV per atom on average, and a compound carries its elements' errors in proportion.", "The formation energy is relative to bcc Rb, bcc K, fcc Cu and O₂ molecules.", "Our list of phases has no other structure of this formula, so none was compared.", "r²SCAN binds monovalent Cu in oxides too weakly against divalent Cu and the metal, by about 0.1 eV for each Cu atom in our test against measurement. So it makes Cu₂O unstable against CuO and Cu, though the real one is stable.", "r²SCAN puts Cu's and Ag's filled d levels too high, so such a compound's gap is typically 0.8 to 1.5 eV too narrow, and can close."], "values": {"formation_energy_eV_per_atom": -1.11, "energy_above_hull_meV_per_atom": 45, "cohesive_energy_eV_per_atom": 3.1, "band_gap_eV": 1.66, "gap_is_direct": false, "least_direct_gap_eV": 1.73, "density_g_per_cm3": 3.72, "volume_Å3_per_atom": 22.73, "magnetic_order": "none", "dimensions_of_bonding": 3, "is_polar": false, "nearest_neighbours_Å": {"Cu–O": 1.79, "Rb–O": 2.73, "K–O": 2.87}, "neighbours": {"Rb": "3 O (1 at 2.73 and 2 at 2.76 Å) [RbO₃, with angles of 103 and 124°]", "K": "4 O at 2.87 Å [KO₄ square, angles 82 to 98°]", "Cu": "2 O at 1.79 Å (180° apart)", "O": "1 Cu at 1.79 Å, 3 Rb (1 at 2.73 and 2 at 2.76 Å) and 2 K at 2.87 Å [OCuRb₃K₂ octahedron, angles 77 to 103°]"}, "shortest_distances_of_other_pairs_Å": {"Rb–Cu": 3.45, "Rb–K": 3.49, "K–Cu": 3.68, "Rb–Rb": 3.68}, "lowest_mixture_of_other_formulas": [{"formula": "Rb3CuO2", "space_group": "P2_1/c", "share_of_atoms": 0.667, "formation_energy_eV_per_atom": -1.137, "structure_is_from": "the Materials Project"}, {"formula": "K3CuO2", "space_group": "P4_12_12", "share_of_atoms": 0.333, "formation_energy_eV_per_atom": -1.193, "structure_is_from": "the Materials Project"}], "energy_above_that_mixture_meV_per_atom": 45}, "structure": {"cell": {"a": 5.95, "b": 10.603, "c": 4.323}, "sites": [["Rb", "4g", 0.389, 0.246, 0], ["K", "2a", 0, 0, 0], ["Cu", "2c", 0, 0.5, 0], ["O", "4g", 0.2404, 0.6021, 0]], "relaxed_in": "r²SCAN", "before_relaxation": {"source": "a calculated one from the Alexandria database", "space_group": "Pnnm", "cell": {"a": 6.01, "b": 10.946, "c": 4.383}, "sites": [["Rb", "4g", 0.4029, 0.2393, 0], ["K", "2a", 0, 0, 0], ["Cu", "2c", 0, 0.5, 0], ["O", "4g", 0.2369, 0.6038, 0]]}}, "notes_on_the_results": {"notes": ["DFT reaches this structure both by itself and after a learned potential has taken the relaxation's first steps. No distortion of lower symmetry was looked for, except any that an order of spins or orbitals brings, so the crystal may be unstable against one.", "No moments survive from a start with parallel spins.", "The band gap is indirect, from the zone-boundary point k = (0.5, 0, 0.5) to Γ. The least direct gap lies at Γ. Here k is in the reciprocal axes of the conventional cell."]}, "run_times": {"relaxation_and_ground_state": ["The learned potential PET-MAD, first guess at the structure, which DFT may not use (12 atoms): 10 s on 4 vCPUs (AMD EPYC).", "r²SCAN single point, 3 runs (12 atoms): from 20 s (36 k-points, spin-polarised) to 34 s (140 k-points) on 4 vCPUs (Intel Xeon), summing to 76 s.", "r²SCAN relaxation, 2 runs (12 atoms): 23 s (24 k-points, 4 steps) and 25 s (36 k-points, 7 steps) on 4 vCPUs (Intel Xeon).", "r²SCAN single point with band energies (12 atoms, 36 k-points, bands at 79 k-points): 13 s on 16 vCPUs (Intel Xeon).", "r²SCAN single point with band energies (12 atoms, 36 k-points, bands at 26 k-points): 19 s on 4 vCPUs (Intel Xeon).", "Together these used 14 vCPU-minutes."]}}